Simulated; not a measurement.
{"molecule": "BMe2(StBu)", "what": "The cross section and rate for the ionisation of (tert-butanethiolato)dimethylborane by electrons, with its polarisability, in the gas", "formula": "C6H15BS", "ligands": {"Me": "methyl", "StBu": "tert-butanethiolato"}, "about": "Each species is calculated as one molecule in vacuum, in its lowest form found. Molecules are chosen to fill series, and some have never been made.", "series": ["The ions of MMe2(StBu), in the gas", "The ions of BMe2X, in the gas"], "method": {"structure": "The lowest form found of the neutral, a singlet, from starts that the learned potential OrbMol-v2 proposed. It was relaxed in ωB97X-D3(BJ), in PySCF.", "cross_section": "The binary-encounter-Bethe (BEB) model of Kim and Rudd (Phys. Rev. A 50, 3954), a formula with no fitted constant, on the binding and kinetic energies of Hartree–Fock orbitals from PySCF 2.15.1. Those are in def2-TZVP. The level with the largest share (96%) of the orbital that ωB97X-D3(BJ)'s ion lacks is moved to ωB97M-V's vertical ionisation energy, as is any that lies above that, and the others keep Hartree–Fock's energies, which are often too deep. The rates depend strongly on those levels, so they're rougher than the peak. It's the total over all the ions that a collision gives, but leaves out excitation followed by autoionisation. Orbitals of like energies are listed together. Atoms beyond Ne have that basis uncontracted, and SBKJC core potentials, after Huo and Kim (Chem. Phys. Lett. 319, 576). Ionisation from those cores is left out.", "on_G₀W₀'s_levels": "The same sum, on ωB97X-D3(BJ)'s orbitals in that basis, with their binding energies from PySCF's G₀W₀ (density-fitted, by analytic continuation), and with no level moved. Each estimates a band of the photoelectron spectrum, without spin–orbit coupling, though beyond about 20 eV a real band often breaks up into satellites. Levels that DFT puts deeper than 40 eV only keep DFT's energies, and are marked so. A level's make-up is Löwdin's, in the free atoms' orbitals.", "dipole_and_polarisability": "ωB97M-V without its VV10 term, in PySCF, with all electrons in x2c-TZVPPall and diffuse functions. The polarisability is the electronic part alone, from the dipole in small static fields."}, "checks_against_measurements": ["On 13 measured peak cross sections of main-group molecules (etchants, CO2 and halides of Si, Ga, Ge and Sn), BEB on Hartree–Fock's levels is off by a mean of 1.54 Å² (20.6%), and it misses the limits that were set beforehand (20% in values, 50% in their differences, and 85% of those with the right sign). Its mean signed error is -9.8%, and its largest is 3.71 Å². Its differences between related molecules are 38% off, and 10 of the 11 that are clearly not zero have the right sign. On those 13, BEB on G₀W₀'s levels is off by 22.7%, and misses the limits too. On 7 more (alcohols, oxides of nitrogen and C2H2), which are too few to judge, the two are off by 12.5% and 20.6%, or 16.1% and 19.5% with a rough value for SiMe4.", "The rates, and the cross sections away from the peak, aren't checked.", "On 240 measured photoelectron bands up to 20 eV, of 50 small closed-shell molecules with no metal (matched in order), G₀W₀ is off by a mean of 0.24 eV (1.6%) and at most 1.0 eV, which passes the limit of 3% that was set beforehand. On 58 measured first bands of closed shells, many with heavy atoms, G₀W₀ is off by a mean of 0.15 eV (1.3%) and at most 0.5 eV, which passes the limit of 3% that was set beforehand. Radicals' aren't checked.", "On 16 measured polarisabilities (of hydrides, halides, three metallocenes and OsO4), ωB97M-V is off by a mean of 0.31 Å³ (3.6%), which passes the limit of 6% that was set beforehand, as do its trends. It had no case like this one, so this counts as unchecked."], "vertical_ionisation_energy_eV": {"ωB97M-V": 9.15, "PBE0-D3(BJ)": 9.0, "r²SCAN-D4": 8.97, "B2GP-PLYP-D3(BJ)": 9.13, "CCSD(T)": 9.26}, "Hartree–Fock_orbitals_[binding_eV,kinetic_eV,electrons]": [[9.8, 20.7, 2, "moved to the ionisation energy"], [10.8, 26.4, 2], [11.6, 32.0, 2], [12.8, 30.8, 2], [13.1, 32.5, 4], [14.1, 28.4, 2], [14.4, 26.8, 4], [14.8, 27.0, 4], [15.3, 24.5, 4], [16.1, 27.0, 2], [16.6, 25.3, 4], [17.5, 25.8, 2], [20.2, 33.3, 2], [25.0, 29.4, 4], [25.6, 33.7, 4], [26.7, 28.4, 2], [30.3, 31.2, 2], [206.9, 296.7, 2], [305.4, 435.9, 12]], "BEB_cross_section_Å²": {"10 eV": 0.177, "12 eV": 0.779, "15 eV": 2.52, "20 eV": 7.45, "30 eV": 14.6, "50 eV": 20.5, "70 eV": 21.7, "100 eV": 20.9, "200 eV": 16.4, "500 eV": 9.47, "1000 eV": 5.71}, "its_peak": {"eV": 72, "Å²": 21.7}, "BEB_rate_coefficient_for_Maxwellian_electrons_m³_per_s": {"kT = 2 eV": {"value": 4.7e-16, "with_the_methods'_highest_and_lowest_ionisation_energies": [4.5e-16, 5e-16]}, "kT = 3 eV": {"value": 3.9e-15, "with_the_methods'_highest_and_lowest_ionisation_energies": [3.8e-15, 4.1e-15]}, "kT = 5 eV": {"value": 2.7e-14, "with_the_methods'_highest_and_lowest_ionisation_energies": [2.6e-14, 2.7e-14]}, "kT = 10 eV": {"value": 1.5e-13, "with_the_methods'_highest_and_lowest_ionisation_energies": [1.4e-13, 1.5e-13]}}, "on_G₀W₀'s_levels": {"G₀W₀_levels_[binding_eV,kinetic_eV,electrons,make-up]": [[9.4, 21.6, 2, "78% S 3p"], [10.2, 27.5, 2, "56% S 3p, 26% C 2p"], [10.9, 32.9, 2, "49% C 2p"], [11.9, 31.1, 2, "55% C 2p, 22% H 1s"], [12.3, 32.9, 4, "68% C 2p, 25% H 1s"], [13.2, 29.2, 2, "57% C 2p, 41% H 1s"], [13.6, 27.7, 6, "59% C 2p, 35% H 1s"], [13.9, 26.9, 2, "60% C 2p, 36% H 1s"], [14.4, 24.7, 4, "56% C 2p, 30% H 1s"], [14.8, 27.7, 2, "55% C 2p, 21% H 1s"], [15.4, 25.8, 4, "66% C 2p, 26% H 1s"], [16.1, 26.3, 2, "56% C 2p"], [18.2, 33.9, 2, "31% C 2p, 25% C 2s"], [21.9, 33.9, 2, "47% C 2s, 32% H 1s"], [22.2, 30.9, 4, "38% C 2s, 26% H 1s"], [22.5, 35.5, 2, "47% C 2s, 32% H 1s"], [23.0, 27.3, 2, "33% C 2s, 21% H 1s"], [25.9, 31.2, 2, "58% C 2s"], [186.5, 296.2, 2, "99% B 1s", "DFT's"], [279.4, 435.5, 12, "99% C 1s", "DFT's"]], "BEB_cross_section_Å²": {"10 eV": 0.122, "12 eV": 0.892, "15 eV": 3.38, "20 eV": 9.13, "30 eV": 17.2, "50 eV": 23.3, "70 eV": 24.3, "100 eV": 23.3, "200 eV": 18.0, "500 eV": 10.4, "1000 eV": 6.22}, "its_peak": {"eV": 70, "Å²": 24.3}, "BEB_rate_coefficient_for_Maxwellian_electrons_m³_per_s": {"kT = 2 eV": 5.7e-16, "kT = 3 eV": 4.8e-15, "kT = 5 eV": 3.2e-14, "kT = 10 eV": 1.7e-13}, "agreement": "Its first level, at 9.36 eV, is 2% above ωB97M-V's vertical ionisation energy. Its peak is 12% above that on Hartree–Fock's levels, and its rate at kT = 3 eV is 23% above theirs."}, "in_ωB97M-V": {"dipole_moment_D": 1.51, "mean_polarisability_Å³": 16.8}, "atoms_in_ωB97X-D3(BJ)_Å": "B 0.000 0.000 0.000; C -0.747 -0.442 1.321; H -0.392 -1.385 1.762; H -1.832 -0.529 1.138; H -0.631 0.352 2.080; C -0.559 1.235 -0.805; H -0.997 1.979 -0.120; H -1.394 0.872 -1.432; H 0.144 1.750 -1.472; C 1.313 -0.498 -3.126; C 2.263 -0.512 -1.925; C 2.932 0.849 -1.714; C 3.342 -1.583 -2.141; S 1.390 -1.048 -0.400; H 1.879 -0.268 -4.045; H 0.834 -1.481 -3.254; H 0.523 0.256 -3.018; H 2.198 1.644 -1.527; H 3.513 1.124 -2.610; H 3.620 0.814 -0.855; H 3.934 -1.341 -3.038; H 2.890 -2.577 -2.282; H 4.025 -1.636 -1.279", "run_times": ["ωB97X-D3(BJ) relaxations of a neutral species, with its vibrations, and its single points in four functionals and with spin–orbit coupling, and its ions at that structure, its Hartree–Fock orbitals and its dipole in small fields, in PySCF (23 atoms): 859 s on 8 vCPUs (Intel Xeon).", "ωB97X-D3(BJ) single points of a neutral and its cation, with the neutral's Hartree–Fock orbitals and G0W0 levels, in PySCF (23 atoms): 161 s on 8 vCPUs (AMD EPYC)."]}